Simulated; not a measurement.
{"formula": "InSb", "space_group": "F-43m", "property": "point defect", "of": {"defect": "Co on In's site"}, "method": {"name": "r²SCAN+rVV10 supercell at one k-point, searched from several starting structures in PBEsol, corrected for its size, and set against HSE06's band edges, with the energies of the states that are stable or nearly so from a larger supercell of 128 atoms", "program": "VASP 6.6.1, with our DFT code for the band edges and the permittivity, and pydefect 0.10.1 for the correction", "known_error": "Twenty-nine levels of Ti to Cu, nearly all in tetrahedral semiconductors, were 0.2 eV from measured ones on average, but both in gaps of over 3.5 eV were 0.8 too high; formation energies were 0.5 eV off for Schottky and Frenkel pairs, nearly all in halides, and a like calculation of neutral oxygen vacancies was 0.8 eV off; those tests had no larger supercell."}, "notes": ["Charges from +2 to −4 were calculated, in a supercell of 54 atoms whose images lie 13.8 Å apart. There, at one mean-value k-point, away from Γ, VASP relaxed 32 defect structures with PBEsol, and then, with r²SCAN+rVV10, the best at each charge that the defect held. A relaxation stops, often at its first step in the second functional, once it is predicted to gain under 4 meV more in the first or 8 meV in the second, and that gain is counted. One that runs out of steps may have up to 50 meV left. The size correction (after Kumagai and Oba) uses a static permittivity of 16.0, from our DFT code's perturbation theory with r²SCAN. That functional gives this crystal a direct gap of only 0.12 eV, so the permittivity is a rough one, from a coarse k-mesh that avoids the points of high symmetry.", "Where Co has a partly filled d or f shell, its levels are less sure, since r²SCAN misplaces such a shell.", "An electron that might trap itself beside it wasn't sought. Only the nearest neighbours are listed, so longer bonds may be left out.", "The remaining notes are on the crystal's structure and ground state.", "With spin–orbit coupling a gap in r²SCAN+rVV10 is usually too narrow, so it needn't be nearer the real one than the gap without."], "caution": "Some of these results are doubtful; see the notes after them.", "values": {"host_band_gap_eV": 0.36, "stable_charges": [0, -1], "further_charges_may_be_stable": true, "transition_levels": [{"charges": "0/-1", "above_valence_band_eV": null, "below_conduction_band_eV": null}], "formation_energy_with_fermi_level_at_valence_band_top_eV": {"0": null, "-1": 1.57, "-2": 2.39}, "formation_energy_with_fermi_level_in_mid_gap_eV": 1.39, "growth_for_these_energies": {"favours_the_defect": "most", "chemical_potentials_from_elements_at_0_K_eV": {"Co": 0.0, "In": -0.22}, "in_equilibrium_with": ["elemental Co", "solid Co₁₆InSb₄₈ from the Materials Project"]}, "unpaired_electrons": {"-1": 3}}, "structure": {"cell": {"a": 6.521}, "sites": [["In", "4a", 0, 0, 0], ["Sb", "4c", 0.25, 0.25, 0.25]], "relaxed_in": "r²SCAN+rVV10", "starting_structure": "a measured one from the Crystallography Open Database"}, "ground_state": {"method": "r²SCAN+rVV10", "program": "our DFT code", "energy_above_hull_meV_per_atom": 0, "magnetic_order": "none"}, "notes_on_the_results": {"notes": ["Aligned by the mean electrostatic potential, HSE06's valence-band top lies 0.13 eV below r²SCAN+rVV10's, and its conduction-band bottom 0.13 eV above r²SCAN+rVV10's, whose gap is 0.11 eV with the supercell's settings. Spin–orbit coupling is left out, and may narrow that gap by up to a few tenths of an eV. Unless it is said below, a deep level stays put while those edges move, so its depth changes by that edge's shift.", "With r²SCAN+rVV10, VASP also relaxed the states that are stable or nearly so in a larger supercell, of 128 atoms whose images lie 18.4 Å apart, and corrected them likewise. That changed their energies by −0.02 eV at −1. The results include those changes, while the structures and any other state's energy are the first cell's. Counting from the valence-band top, the first cell alone gave (0/−1) not settled.", "The level (0/−1) isn't given: a further hole may well be held like the one before it, but this method can't show how deeply. It isn't known whether the defect can turn positive.", "At a charge of −1, with three unpaired electrons and 85% of the atoms' spin on one Co, it has 4 Sb at 2.56 Å, where In had 4 Sb at 2.82 Å.", "These further numbers aren't settled. By r²SCAN+rVV10's own states, at +2, +1, 0, −1, −2, −3 and −4, (0/−1) lies 0.45 eV inside the valence band.", "These numbers aren't settled, and are only for information. With the Fermi level at the valence-band top, the formation energy came out at 1.55 eV or less at a charge of 0. A bound isn't a run's energy, but that of the next charge with a weakly bound carrier added.", "With the Fermi level at the valence-band top, the formation energy is 2.75 eV at a charge of +2, 4.04 eV at −3 and 5.85 eV at −4. By these runs those charges are never stable, and in a larger cell the defect may not keep them.", "The remaining notes are on the crystal's structure and ground state.", "In r²SCAN+rVV10, a gap as narrow as this crystal's is often half the real one, or less."]}, "run_times": {"this_property": ["Our DFT code, r²SCAN single point, 2 runs (2 atoms): 3 s (8×8×8 k-mesh) and 7 s (5×5×5 k-mesh) on 4 vCPUs (Intel Xeon).", "Our DFT code, r²SCAN single point with band energies, 4 runs (2 atoms, 7×7×7 k-mesh): from 4 s (bands at 4 k-points) to 12 s (bands at 2 k-points) on 4 vCPUs (Intel Xeon), summing to 30 s.", "Our DFT code, HSE06 single point (2 atoms, 6×6×6 k-mesh): 5 s on 16 vCPUs (Intel Xeon).", "Our DFT code, HSE06 single point with band energies, 3 runs (2 atoms, 6×6×6 k-mesh, bands at 2 k-points): 9 to 46 s each on 16 vCPUs (Intel Xeon), summing to 65 s.", "Our DFT code, r²SCAN DFPT permittivity and Born charges with their ground state (2 atoms, 5×5×5 k-mesh): 37 s on 4 vCPUs (Intel Xeon).", "Our DFT code, r²SCAN DFPT Γ-point phonons with their ground state (2 atoms, 5×5×5 k-mesh): 40 s on 4 vCPUs (Intel Xeon).", "pydefect, finite-size charge corrections, 36 runs: 2 to 3 s each on 4 vCPUs (AMD EPYC), summing to 78 s.", "Its runs, timed or not, include those on the perfect crystal, and any on an element, but not those behind its hull of competing phases."]}}